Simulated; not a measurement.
{"formula": "Ag3FeV2O8", "space_group": "C2/c", "property": "phonon spectrum", "method": {"name": "harmonic phonons by finite displacements in r²SCAN+U", "program": "The DFT code for the forces and phonopy 4.13 for the interpolation, with our own scripts for the force constants and sums", "known_error": "In our tests of r²SCAN on magnetic insulators, mostly with a U, the highest optical frequency at Γ, without any longitudinal shift, was typically 1% from the measured one and at worst 35% (17 crystals), and the entropy, which lacks the spins' part, up to 22% too low (4)."}, "notes": ["The force constants are from frozen waves at 8 distinct wavevectors, on a superlattice that is at least 10 Å across.", "Its magnetic state has less symmetry than its space group, as has any distortion that comes with it, which can split modes, and where it makes two kinds of one named point, the softer is listed.", "The LO–TO splitting is from Born charges and ε∞ found by perturbation theory with PBEsol+U, on the crystal as relaxed in PBEsol+U, with a U of 3.5 eV on Fe and 2.4 eV on V, so the longitudinal modes and the highest frequency are less sure than the rest.", "The optical frequencies at Γ are without the shift of the longitudinal modes.", "The sums over the modes are given whether or not the crystal survives to each temperature, and leave out anharmonicity, thermal expansion and the spins' part.", "An instability between the calculated wavevectors could be missed, as could a weak one to a uniform strain.", "The Debye temperature is that of a Debye spectrum with the same mean frequency, and can lie far from the usual one, which rests on the sound waves.", "The dispersion's lines are in the reciprocal axes of the conventional cell, and run from Γ up to the wave that doubles the primitive cell. A point with * is interpolated, which is least sure for the lowest branches, and can make a real mode imaginary. At ζ = 0 the longitudinal modes have their shift for that direction. The moments make some equivalent directions unlike. Each line is only one of those, and its indices don't say which.", "Wavevectors q are in the reciprocal axes of the conventional cell.", "The remaining notes are on the crystal's structure and ground state.", "In our tests on oxides, the gap in r²SCAN with a U missed measured ones by 0.5 eV on average, and was about as often too wide as too narrow.", "r²SCAN+U can choose the wrong magnetic order, or give one to a crystal that really has none."], "structure": {"cell": {"a": 9.834, "b": 5.068, "c": 14.479, "beta": 95.15}, "sites": [["Ag", "4e", 0, 0.0375, 0.25], ["Ag", "8f", 0.1575, 0.444, 0.6484], ["Fe", "4a", 0, 0, 0], ["V", "8f", 0.1674, 0.4645, 0.8972], ["O", "8f", 0.0562, 0.1914, 0.8851], ["O", "8f", 0.1094, 0.3227, 0.4751], ["O", "8f", 0.1658, 0.1398, 0.0734], ["O", "8f", 0.1647, 0.3708, 0.2952]], "relaxed_in": "r²SCAN+U (U = 2.5 eV on Fe and 1 eV on V)", "starting_structure": "a measured one from the Crystallography Open Database"}, "values": {"has_imaginary_modes": false, "highest_frequency_cm-1": 905, "optical_frequencies_at_gamma_cm-1": [22, 29, 32, 37, 48, 55, 58, 64, 71, 71, 74, 76, 76, 78, 79, 96, 97, 105, 113, 132, 140, 145, 147, 152, 159, 171, 173, 177, 180, 196, 202, 206, 212, 219, 219, 226, 228, 234, 243, 249, 253, 286, 296, 300, 302, 303, 310, 326, 333, 346, 353, 354, 355, 357, 372, 374, 376, 398, 400, 402, 404, 407, 417, 428, 442, 688, 689, 694, 695, 736, 736, 743, 743, 780, 837, 837, 845, 850, 862, 866, 879], "highest_longitudinal_frequency_at_gamma_cm-1": 900, "frequencies_at_zone_boundary_cm-1": {"q = (0, 0, 1/2)": [14, 14, 23, 23, 32, 32, 51, 51, 54, 54, 62, 62, 71, 71, 73, 73, 79, 79, 90, 90, 113, 113, 139, 139, 150, 150, 155, 155, 172, 172, 184, 184, 194, 194, 213, 213, 221, 221, 225, 225, 238, 238, 252, 252, 299, 300, 302, 303, 304, 305, 329, 329, 350, 350, 354, 354, 362, 363, 377, 377, 400, 400, 402, 402, 414, 414, 442, 442, 688, 688, 694, 695, 736, 736, 745, 745, 837, 837, 843, 843, 864, 864, 882, 882], "q = (1/2, 1/2, 0)": [27, 29, 47, 48, 52, 53, 54, 62, 62, 67, 68, 70, 73, 75, 79, 85, 86, 89, 108, 120, 123, 129, 137, 138, 147, 158, 162, 166, 172, 176, 181, 186, 192, 200, 202, 216, 222, 222, 230, 235, 243, 246, 249, 256, 258, 266, 293, 296, 296, 305, 317, 327, 331, 340, 341, 352, 360, 372, 378, 381, 395, 400, 404, 417, 420, 432, 434, 445, 695, 700, 718, 735, 736, 755, 772, 789, 803, 811, 814, 820, 842, 852, 886, 902], "q = (1/2, 1/2, 1/2)": [28, 28, 48, 49, 51, 51, 54, 61, 64, 65, 68, 68, 74, 75, 79, 81, 87, 92, 109, 122, 125, 130, 136, 137, 152, 154, 162, 166, 168, 172, 186, 187, 191, 199, 200, 214, 221, 223, 231, 235, 243, 247, 249, 255, 258, 266, 293, 296, 296, 305, 317, 325, 334, 339, 344, 348, 360, 370, 380, 380, 399, 401, 402, 414, 423, 424, 438, 446, 696, 699, 718, 735, 736, 752, 778, 786, 804, 809, 816, 820, 842, 852, 888, 901], "q = (1, 0, 0)": [30, 34, 47, 49, 54, 54, 56, 58, 66, 66, 70, 70, 72, 78, 79, 84, 84, 88, 107, 107, 120, 126, 142, 142, 148, 150, 160, 162, 166, 180, 195, 196, 212, 214, 217, 219, 228, 229, 233, 238, 238, 242, 246, 250, 255, 264, 286, 287, 304, 308, 318, 325, 334, 347, 353, 364, 367, 370, 374, 376, 391, 398, 402, 402, 419, 420, 440, 442, 702, 702, 713, 730, 745, 750, 775, 782, 802, 807, 832, 834, 844, 849, 901, 904], "q = (1, 0, 1/2)": [32, 32, 49, 49, 51, 51, 61, 61, 64, 64, 71, 71, 72, 72, 82, 82, 86, 86, 110, 110, 121, 121, 144, 144, 146, 146, 160, 160, 174, 174, 196, 196, 212, 212, 218, 219, 232, 232, 233, 233, 239, 239, 250, 250, 257, 258, 286, 287, 306, 306, 321, 321, 342, 343, 358, 359, 368, 370, 372, 372, 394, 394, 407, 407, 415, 415, 443, 443, 702, 702, 721, 721, 746, 746, 785, 785, 800, 800, 834, 834, 846, 846, 902, 903]}, "dispersion_cm-1": {"(ζ, 0, 0)": {"ζ = 0": [0, 0, 0, 22, 29, 33, 38, 48, 55, 58, 64, 71, 71, 74, 76, 76, 78, 83, 96, 97, 105, 113, 132, 140, 145, 147, 152, 159, 171, 173, 177, 180, 196, 202, 206, 214, 219, 219, 226, 228, 234, 243, 253, 278, 296, 296, 300, 302, 310, 317, 333, 336, 346, 353, 354, 355, 357, 372, 374, 376, 398, 400, 402, 406, 407, 417, 432, 442, 689, 694, 695, 715, 736, 737, 743, 772, 837, 837, 839, 845, 858, 862, 866, 879], "ζ = 1/2*": [24, 24, 37, 39, 44, 49, 52, 54, 62, 63, 64, 69, 70, 74, 77, 80, 81, 82, 104, 111, 117, 125, 135, 135, 149, 152, 154, 159, 170, 170, 185, 188, 196, 202, 211, 214, 220, 224, 227, 235, 239, 243, 260, 266, 274, 283, 294, 299, 305, 310, 326, 330, 344, 351, 356, 356, 364, 369, 372, 374, 395, 399, 400, 408, 413, 422, 434, 437, 699, 700, 706, 725, 738, 740, 764, 777, 822, 829, 836, 839, 844, 850, 889, 890], "ζ = 1": [30, 34, 47, 49, 54, 54, 56, 58, 66, 66, 70, 70, 72, 78, 79, 84, 84, 88, 107, 107, 120, 126, 142, 142, 148, 150, 160, 162, 166, 180, 195, 196, 212, 214, 217, 219, 228, 229, 233, 238, 238, 242, 246, 250, 255, 264, 286, 287, 304, 308, 318, 325, 334, 347, 353, 364, 367, 370, 374, 376, 391, 398, 402, 402, 419, 420, 440, 442, 702, 702, 713, 730, 745, 750, 775, 782, 802, 807, 832, 834, 844, 849, 901, 904]}, "(0, ζ, 0)": {"ζ = 0": [0, 0, 0, 22, 29, 31, 37, 48, 55, 58, 64, 71, 72, 74, 76, 76, 78, 79, 97, 97, 106, 113, 134, 140, 145, 147, 152, 159, 172, 173, 177, 180, 196, 202, 206, 212, 219, 221, 226, 228, 243, 249, 253, 257, 286, 296, 300, 303, 310, 320, 326, 338, 346, 353, 354, 355, 357, 372, 376, 385, 398, 400, 402, 404, 407, 426, 428, 442, 688, 689, 695, 707, 736, 737, 743, 780, 788, 837, 845, 850, 855, 862, 866, 900], "ζ = 1/2*": [25, 28, 48, 50, 51, 53, 55, 61, 65, 66, 67, 68, 71, 75, 77, 81, 85, 91, 107, 121, 126, 140, 141, 146, 147, 152, 155, 162, 169, 176, 183, 186, 187, 194, 209, 214, 224, 224, 228, 229, 241, 242, 244, 250, 271, 277, 295, 298, 300, 304, 315, 318, 334, 343, 345, 348, 366, 373, 374, 375, 394, 399, 407, 415, 417, 430, 439, 442, 698, 705, 716, 720, 752, 764, 768, 783, 803, 811, 814, 817, 844, 848, 890, 900], "ζ = 1": [30, 34, 47, 49, 54, 54, 56, 58, 66, 66, 70, 70, 72, 78, 79, 84, 84, 88, 107, 107, 120, 126, 142, 142, 148, 150, 160, 162, 166, 180, 195, 196, 212, 214, 217, 219, 228, 229, 233, 238, 238, 242, 246, 250, 255, 264, 286, 287, 304, 308, 318, 325, 334, 347, 353, 364, 367, 370, 374, 376, 391, 398, 402, 402, 419, 420, 440, 442, 702, 702, 713, 730, 745, 750, 775, 782, 802, 807, 832, 834, 844, 849, 901, 904]}, "(0, 0, ζ)": {"ζ = 0": [0, 0, 0, 22, 29, 34, 37, 48, 55, 58, 64, 71, 71, 74, 76, 76, 78, 79, 96, 97, 105, 113, 132, 140, 147, 152, 154, 160, 171, 173, 177, 180, 196, 202, 206, 213, 219, 225, 226, 228, 234, 243, 252, 253, 296, 298, 300, 302, 303, 310, 327, 333, 346, 353, 354, 355, 357, 372, 374, 376, 398, 400, 402, 407, 408, 417, 440, 442, 688, 689, 694, 695, 736, 737, 743, 747, 836, 837, 837, 845, 862, 866, 874, 879], "ζ = 1/4*": [7, 12, 20, 26, 30, 33, 34, 50, 56, 58, 63, 70, 71, 73, 74, 75, 77, 84, 85, 95, 112, 113, 131, 146, 148, 149, 152, 159, 171, 173, 180, 182, 193, 199, 210, 213, 219, 223, 225, 227, 236, 242, 252, 252, 298, 299, 300, 302, 303, 308, 327, 331, 347, 353, 354, 354, 358, 368, 377, 377, 398, 401, 402, 404, 411, 416, 441, 442, 688, 689, 694, 695, 736, 736, 744, 746, 836, 837, 840, 844, 863, 865, 877, 881], "ζ = 1/2": [14, 14, 23, 23, 32, 32, 51, 51, 54, 54, 62, 62, 71, 71, 73, 73, 79, 79, 90, 90, 113, 113, 139, 139, 150, 150, 155, 155, 172, 172, 184, 184, 194, 194, 213, 213, 221, 221, 225, 225, 238, 238, 252, 252, 299, 300, 302, 303, 304, 305, 329, 329, 350, 350, 354, 354, 362, 363, 377, 377, 400, 400, 402, 402, 414, 414, 442, 442, 688, 688, 694, 695, 736, 736, 745, 745, 837, 837, 843, 843, 864, 864, 882, 882]}}, "density_of_states": {"bin_width_cm-1": 50, "percent_of_modes": [6, 16, 8, 10, 11, 7, 8, 9, 7, 0, 0, 0, 0, 2, 5, 3, 6, 2, 1]}, "mean_frequency_cm-1": 323, "mean_frequency_by_element_cm-1": {"Ag": 75, "Fe": 230, "V": 395, "O": 409}, "debye_temperature_of_the_mean_frequency_K": 619, "widest_gap_cm-1": 242, "branch_groups": [{"branches": 68, "range_cm-1": [0, 446], "kinetic_energy_percent": {"O": 53, "Ag": 26, "V": 12}}, {"branches": 16, "range_cm-1": [688, 905], "kinetic_energy_percent": {"O": 75, "V": 24}}], "zero_point_energy_meV_per_atom": 60.0, "vibrational_free_energy_meV_per_atom": {"50 K": 59, "100 K": 56, "200 K": 41, "298 K": 18, "600 K": -89, "1000 K": -287}, "vibrational_entropy_J_per_K_mol_atoms": {"50 K": 3.8, "100 K": 9.3, "200 K": 18.8, "298 K": 26.1, "600 K": 41.2, "1000 K": 53.4}, "isochoric_heat_capacity_J_per_K_mol_atoms": {"50 K": 5.6, "100 K": 10.7, "200 K": 16.7, "298 K": 19.7, "600 K": 23.2, "1000 K": 24.3}, "isochoric_specific_heat_at_298_K_J_per_g_K": 0.453, "mean_on_site_force_constant_N_per_m": {"Ag": 49, "Fe": 207, "V": 701, "O": 214}, "rms_displacement_along_one_axis_at_298_K_Å": {"Ag": 0.157, "Fe": 0.09, "V": 0.089, "O": 0.116}, "rms_displacement_along_one_axis_at_0_K_Å": {"Ag": 0.052, "Fe": 0.042, "V": 0.04, "O": 0.063}, "rms_displacement_by_axis_at_298_K_Å": {"Ag": {"a": 0.195, "b": 0.13, "c": 0.146}, "Fe": {"a": 0.082, "b": 0.086, "c": 0.1}, "V": {"a": 0.082, "b": 0.086, "c": 0.098}, "O": {"a": 0.116, "b": 0.111, "c": 0.12}}}, "ground_state": {"method": "r²SCAN+U", "program": "dft", "energy_above_hull_meV_per_atom": 0, "magnetic_order": "antiferromagnetic"}, "notes_on_the_results": {"notes": ["The zone's boundary is listed only where a wave doubles the cell. The softest mode there has 57% of its kinetic energy on Ag, 19% on O and 15% on V, and moves the atoms mostly along a.", "The forces are those of its calculated antiferromagnetic order at 0 K."]}, "run_times": {"this_property": ["r²SCAN+U single point, 394 runs (spin-polarised): from 77 s (56 atoms, 36 k-points) to 8.4 min (112 atoms, 18 k-points) on 16 vCPUs (AMD EPYC), summing to 25 h.", "PBEsol+U single point, 2 runs (56 atoms, spin-polarised): 25 s (16 k-points) and 51 s (60 k-points) on 16 vCPUs (AMD EPYC).", "PBEsol+U relaxation (56 atoms, 16 k-points, spin-polarised, 11 steps): 62 s on 16 vCPUs (AMD EPYC).", "PBEsol+U single point with band energies, 2 runs (56 atoms, 60 k-points, spin-polarised): 95 s (bands at 46 k-points) and 2.5 min (bands at 72 k-points) on 16 vCPUs (AMD EPYC).", "PBEsol+U DFPT permittivity and Born charges with their ground state (56 atoms, 36 k-points, further k-points of its own for the field's response, spin-polarised): 12 min on 16 vCPUs (AMD EPYC).", "phonopy, phonon spectrum and thermal properties from given force constants (28 atoms): 14 s on 4 vCPUs (AMD EPYC).", "phonopy, phonon density of states from given force constants (28 atoms): 5 s on 4 vCPUs (AMD EPYC).", "phonopy, phonon dispersion from given force constants (28 atoms): 2 s on 4 vCPUs (AMD EPYC).", "Together these used 411 vCPU-hours."]}}